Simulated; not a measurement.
{"property": "adsorption energy", "adsorbate": "Mo(C6H6)2", "adsorbate_name": "bis(benzene)molybdenum", "adsorbate_formula": "C12H12Mo", "surface": "bare α-MoO₃(010)", "series": ["Adsorption of compounds of Mo on bare α-MoO₃(010), changing the ligands", "Adsorption of Mo(C6H6)2 on bare oxides, changing the oxide"], "definition": "The energy of the slab with one adsorbate, less those of the relaxed clean slab and the free adsorbate, so that a negative one means binding. It has no zero-point, thermal or spin–orbit term.", "method": "Plane-wave PAW DFT, with a dipole correction and Gaussian smearing of 0.01 eV, extrapolated to none. r²SCAN+rVV10 relaxed the slabs at a cutoff of 570 eV with a shifted 2×2 mesh. rev-vdW-DF2, RPBE-D3 and HSE06-D3 are self-consistent single points on those structures, at 510 eV. D3 is the dftd3 library's, with zero damping for RPBE and Becke–Johnson damping for HSE06. The free adsorbate is in a box, at Γ, relaxed from a conformer that the learned potential OrbMol chose. The DFT code's cutoffs are the middle of a smooth edge, and its single points have its search for lower electronic states. Its runs with the adsorbate are spin-polarised, with a free moment. This state may have a partly filled band, so it and the clean slab also had single points with a shifted 4×4 mesh. Those move its energy in r²SCAN+rVV10 only by 0.01 eV (1% of the first value), and the first mesh's values are kept.", "slab": "The slab was cut from the bulk crystal, with one double layer of octahedra, of which the lower Mo and two in three of their O are held. Its cell has 54 O and 18 Mo, and one adsorbate on one side, which is 0.77 per nm².", "search": "The learned potential PET-MAD with D3 and another learned potential proposed poses from 240 starts and 48 further moves. DFT took a few steps in 15 trials, and went on to relax 6. The search was for the whole molecule, and didn't look for its reactions, whose products may lie much lower. A further search with PET-MAD, from 80 more starts, let the molecule's ligands slip on its metal, and DFT's trials include its best whole poses. Starts were put in contact, so a barrier may lie between the gas and a structure here.", "known_errors": "Against 25 measured energies of small molecules on bare MgO, TiO₂ and ZnO, r²SCAN+rVV10 passed our check. It missed them by 0.12 eV on average (20% of their mean), always binding too strongly, and changes between like cases by 0.08 eV (23%). The other methods' errors in the energies were 9% in rev-vdW-DF2, 17% in RPBE-D3, 24% in HSE06-D3 and 19% in ωB97M-V. None of those adsorbates had Mo, so this case counts as unchecked. In 76 adsorptions of molecules on silicon and, less often, its oxide and nitride, mostly weak ones, the mean differences from our values corrected to CCSD(T) were 8% (0.05 eV) for r²SCAN+rVV10, 10% for rev-vdW-DF2, 12% for ωB97M-V, 15% for RPBE-D3 and 17% for HSE06-D3. In 70 random cases, two searches that were at least as thorough as this one differed by over 0.05 eV in five (by up to 1.2 eV, or about 50%), and in a sixth only one of them found a minimum with the molecule whole. So a lower structure is missed in a few per cent or more. In 25 cases, 1.3 to 2 times the area moved the energy by 0.02 eV on average (1%), and 0.19 at most. In 27 cases on nine crystalline faces, a slab half as thick again moved it by 0.01 eV on average (1%) and 0.08 at most, but on rutile TiO₂(110) the thickness moved it by up to 0.3 eV (12%).", "notes": ["The face's indices are those of the setting Pbnm. The slab is one sheet, which is too thin for a step that removes Mo."], "doubts": ["Some of these results are doubtful; see the notes after them."], "adsorption_energy_eV": {"r²SCAN+rVV10": -2.24, "rev-vdW-DF2": -1.96, "RPBE-D3": -1.92, "HSE06-D3": -2.01}, "agreement": "The 4 functionals agree on the sign. They span 0.32 eV, or 14% of r²SCAN+rVV10's value.", "lower_product_from_another_start": {"about": "So in r²SCAN+rVV10 the whole adsorbate is at best metastable. The barrier to this wasn't calculated and may be high, and other products may lie lower.", "mesh": "This state may have a partly filled band, so it and the clean slab also had single points with a shifted 4×4 mesh. Those move its energy in r²SCAN+rVV10 only by 0.04 eV (1% of the first value), and the first mesh's values are kept.", "binding": "It is split into C6H6Mo (bonded to the surface's O) and C6H6 (with no bond to the surface). Within the adsorbate 6 Mo–C bonds opened.", "energy_from_the_same_zero_eV": {"r²SCAN+rVV10": -2.54, "rev-vdW-DF2": -2.43, "RPBE-D3": -2.17, "HSE06-D3": -2.08}}, "log10_of_the_desorption_rate_per_s": {"about": "Only an estimate, which takes the binding energy for the barrier. Its prefactor of 1e16 per second is assumed, and could be off by two or three powers of ten. Each 0.1 eV of error in the energy is about another, and r²SCAN+rVV10 mostly binds too strongly, so the true rate is probably higher, and may lie outside the range. A reaction may come first.", "150 °C": {"r²SCAN+rVV10": -11, "range_over_the_functionals": [-11, -7]}, "300 °C": {"r²SCAN+rVV10": -4, "range_over_the_functionals": [-4, -1]}}, "in_r²SCAN+rVV10": {"geometry": {"about": "A bond here is a distance within 0.4 Å of the sum of two covalent radii, or 0.3 Å with H.", "binding": "No atom of it is within bonding distance of the surface, and it has no ordinary hydrogen bond.", "pair_that_comes_nearest_to_a_bond_ang": {"adsorbate Mo to surface O": 3.75}, "height_of_its_lowest_C_over_the_outermost_O_ang": 1.73, "largest_move_in_the_slab_but_for_H_ang": {"Mo": 0.09}, "shortest_distance_to_its_periodic_images_ang": 7.38}, "parts_of_the_energy_eV": {"straining_the_slab": 0.26, "straining_the_adsorbate": 0.02, "joining_the_two_in_those_shapes": -2.52}, "rVV10's_term_within_the_whole_eV": -0.48, "bader_charges_e": {"net_on_the_adsorbate's_atoms": 0.97}, "dipole_of_the_free_adsorbate_debye": 0.0, "shift_of_the_vacuum_level_on_adsorption_eV": -3.17, "moments_muB": {"free_adsorbate": 0.0, "clean_slab": 0.0, "slab_with_the_adsorbate": 0.0, "of_which_on_the_adsorbate_by_hirshfeld": 0.9, "largest_on_an_atom_of_the_slab": {"Mo": -0.18}}, "other_relaxed_structures": [{"binding": "Its Mo is bonded to 2 O of the surface. Within the adsorbate 5 Mo–C bonds opened.", "closest_bonds": ["adsorbate Mo (which had bonds to 12 C) to surface O (which had bonds to 1 Mo), 2.02 Å", "adsorbate Mo (which had bonds to 12 C) to surface O (which had bonds to 1 Mo), 2.03 Å"], "moment_muB": 2.0, "energy_from_the_same_zero_eV": -2.17}], "structure": {"about": "In Å, from the slab's nearest atom, with z along the outward normal.", "cell_ang": [[11.036, 0.0, 0.0], [0.0, 11.71, 0.0], [0.0, 0.0, 27.0]], "adsorbate": ["Mo 0.02 1.95 3.20", "C -1.77 3.16 3.92", "C -1.77 1.91 4.60", "C -1.77 0.70 3.85", "C -1.76 0.74 2.43", "C -1.76 1.99 1.77", "C -1.77 3.20 2.50", "H -1.74 4.08 4.49", "H -1.75 1.88 5.68", "H -1.74 -0.25 4.36", "H -1.72 -0.17 1.86", "H -1.71 2.03 0.69", "H -1.73 4.14 1.98", "C 1.78 2.00 1.75", "C 1.79 3.21 2.49", "C 1.81 3.17 3.90", "C 1.83 1.92 4.58", "C 1.82 0.71 3.83", "C 1.80 0.75 2.41", "H 1.72 2.04 0.67", "H 1.74 4.15 1.96", "H 1.78 4.09 4.47", "H 1.81 1.88 5.66", "H 1.80 -0.24 4.34", "H 1.75 -0.16 1.84"], "nearest_atoms_of_the_slab": ["O 0.00 0.00 0.00", "O 0.00 4.00 0.01", "O 3.66 0.05 0.02", "O -3.64 0.02 0.04", "O 3.65 3.97 0.02", "O -3.64 3.93 0.04", "O 0.02 1.96 -1.81", "O 3.65 1.97 -1.85", "O -3.67 1.94 -1.83", "O 1.84 3.86 -2.21", "O -1.82 3.86 -2.20", "Mo 0.00 0.20 -1.67", "Mo 3.68 0.21 -1.66", "O -1.82 -0.03 -2.20", "O 1.84 -0.04 -2.22", "Mo -3.68 0.15 -1.64", "Mo 0.00 4.14 -1.67", "Mo -3.68 4.05 -1.64", "Mo 3.68 4.12 -1.65"]}}, "orbital_levels_from_the_vacuum_eV": {"about": "A thin slab's edges differ from a thick crystal's, and may be those of either face. An empty level within 1.2 eV of the vacuum is left out.", "r²SCAN+rVV10": {"clean_slab_over_the_whole_zone": {"highest_filled": -8.9, "lowest_empty": -6.58}, "free_adsorbate": {"highest_filled": -3.15, "lowest_empty": -1.27}, "clean_slab_on_the_mesh": {"highest_filled": -9.01, "lowest_empty": -6.4}, "with_the_adsorbate_on_the_mesh": {"highest_filled": -3.6, "lowest_empty": -3.32, "shares_of_those_on_the_adsorbate": [0.0, 0.0]}}, "HSE06": {"clean_slab_over_the_whole_zone": {"highest_filled": -9.62, "lowest_empty": -6.35}, "free_adsorbate": {"highest_filled": -3.77}, "clean_slab_on_the_mesh": {"highest_filled": -9.74, "lowest_empty": -6.15}, "with_the_adsorbate_on_the_mesh": {"highest_filled": -3.69, "lowest_empty": -3.08, "shares_of_those_on_the_adsorbate": [0.0, 0.0]}}}, "notes_on_the_results": {"doubts": ["In rev-vdW-DF2 and RPBE, the slab with the adsorbate ended with another spin than that in which it was relaxed.", "In HSE06, the DFT code gave the warning gap_may_close for the slab with the adsorbate.", "With the adsorbate the slab has little or no gap in r²SCAN+rVV10, so the energy may depend more than usual on the cell, the mesh and the functional.", "In the product from another start the highest filled level lies on the slab, and in HSE06 is 2.7 eV above that of the clean one, when both are counted from the vacuum on the slab's far side. That is close to the clean one's gap on the relaxations' mesh (3.6 eV), given that a transfer of charge also shifts the bands. So electrons have probably gone into the slab's conduction band. That energy may then depend more than usual on the coverage and the functional, and a self-trapped state, which could be lower, wasn't searched for."]}, "runs_below": "They are those on the slab with its adsorbate, and any that ran out of memory. The references' had like inputs, and are left out with their warnings. The first steps were stopped after six on purpose, which the DFT code can call a failure.", "run_times": ["relaxations with a learned potential, and not DFT (97 atoms): 54 s on one shared H100.", "search for poses with the learned potential PET-MAD-S 1.6.0 and D3, 2 runs (97 atoms): 1,346 to 1,489 s each on 16 vCPUs (AMD EPYC).", "r²SCAN+rVV10 first steps from several poses in the DFT code, 5 runs (97 atoms): 377 to 1,448 s each on 8 vCPUs (AMD EPYC, Intel Xeon).", "r²SCAN+rVV10 relaxation, 9 runs (97 atoms): 126 to 1,900 s each on 8 vCPUs (AMD EPYC, Intel Xeon).", "r²SCAN+rVV10 single point, 5 runs (97 atoms): 502 to 1,044 s each on 8 vCPUs (AMD EPYC).", "run in the DFT code that needed more memory, 4 runs: 484 to 2,385 s each on 8 vCPUs (AMD EPYC, Intel Xeon).", "r²SCAN+rVV10 single point, 3 runs (97 atoms): 317 to 392 s each on 16 vCPUs (AMD EPYC, Intel Xeon).", "rev-vdW-DF2 and RPBE single points, 2 runs (97 atoms): 133 to 1,039 s each on 8 vCPUs (Intel Xeon).", "HSE06 single point, 2 runs (97 atoms): 1,135 to 1,815 s each on 16 vCPUs (AMD EPYC, Intel Xeon).", "ωB97M-V single point (97 atoms): 2,816 s on 16 vCPUs (AMD EPYC).", "r²SCAN+rVV10 single point (97 atoms): 304 s on 32 vCPUs (AMD EPYC)."]}